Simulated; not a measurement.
{"formula": "InSb(P2O7)2", "space_group": "Pna2_1", "property": "vacancy", "of": {"defect": "O vacancy", "site": ["O", "4a", 0.2433, 0.3297, 0.496], "charge": 0}, "method": {"name": "r²SCAN supercell, relaxed in a fixed cell", "program": "dft", "known_error": "In 25 pure metals the vacancy's energy was 0.3 eV from the measured one on average and up to 1.1 eV off, and O's in twelve oxides 0.8 eV and up to 1.9; no alloy or metallic compound was checked, and of magnetic compounds only two oxides, whose O vacancies were 0.3 and 0.9 eV too high."}, "notes": ["It is in a supercell of 160 atoms that repeats every 11.3 Å.", "In the compound the chemical potential of O is at most its element's, and wherever it is lower, the vacancy costs less by as much.", "Only the neutral defect was calculated, though in a crystal with a gap a charged one may cost less.", "An element's sites are numbered in the order in which the structure lists them.", "The values leave out spin–orbit coupling.", "The remaining notes are on the crystal's structure and ground state.", "The gap in r²SCAN is typically 20 to 30% too narrow, by our tests."], "values": {"formation_energy_with_its_atom_put_in_its_element_eV": 3.58, "the_same_with_no_atom_moved_eV": 4.78, "element_as": "O₂ molecules", "change_of_net_moment_muB": 0.0}, "structure": {"cell": {"a": 7.955, "b": 16.154, "c": 7.999}, "sites": [["In", "4a", 0.0167, 0.1261, -0.0008], ["Sb", "4a", 0.0191, 0.3773, 0.5012], ["P", "4a", 0.0885, 0.5672, 0.6245], ["P", "4a", 0.0962, 0.8136, 0.897], ["P", "4a", 0.1064, 0.3294, 0.8858], ["P", "4a", 0.1252, 0.0753, 0.5965], ["O", "4a", 0.0053, 0.3216, 0.7183], ["O", "4a", 0.0206, 0.4101, 0.9675], ["O", "4a", 0.0194, 0.0042, 0.5418], ["O", "4a", 0.0346, 0.4244, 0.2741], ["O", "4a", 0.0547, 0.1586, 0.5108], ["O", "4a", 0.068, 0.2559, 0.9926], ["O", "4a", 0.0742, 0.7194, 0.8857], ["O", "4a", 0.1006, 0.855, 0.7317], ["O", "4a", 0.1279, 0.4746, 0.5991], ["O", "4a", 0.1428, 0.094, 0.7788], ["O", "4a", 0.1972, 0.567, 0.0174], ["O", "4a", 0.2126, 0.8519, 0.3611], ["O", "4a", 0.2433, 0.3297, 0.496], ["O", "4a", 0.2461, 0.6163, 0.637]], "relaxed_in": "r²SCAN", "starting_structure": "a calculated one from the Materials Project"}, "ground_state": {"method": "r²SCAN", "program": "dft", "energy_above_hull_meV_per_atom": 0, "magnetic_order": "none"}, "notes_on_the_results": {"notes": ["Of the sites that DFT relaxed, the cheapest is O13.", "Relaxing moves the nearest atom, P, by 0.35 Å inwards. The distances that shorten by 0.4 Å or more, to under 3.6 Å, are 1 P–Sb from 3.34 to 2.66 Å, 2 O–Sb from 4.26 to 3.50 Å, 2 O–P from 3.80 to 3.39 Å, 1 O–P from 4.08 to 3.53 Å, 1 O–O from 3.52 to 3.03 Å, 2 O–O from 4.09 to 3.47 Å and 1 more, which may include new bonds.", "The crystal's gap in r²SCAN is 4.15 eV, and the vacancy leaves 2.0 empty states in it, about 3.8 eV above the valence band. Its filled levels lie in the valence band or near it, so any electrons that it frees lie that low, which doesn't rule out a deep donor.", "A learned potential (PET-OMat) gave DFT its first guesses, and found no other low minimum by pushing the atoms around this vacancy. From the undistorted crystal, DFT reached the same energy. Also relaxed: O11, 0.06 eV higher (its largest move is O's 0.73 Å and its shortest new contact is P–Sb at 2.70 Å); O9, 0.40 eV higher (its largest move is O's 0.48 Å and its shortest new contact is P–Sb at 2.70 Å); O7, 0.40 eV higher (its largest move is O's 0.61 Å and its shortest new contact is P–Sb at 2.70 Å); O1, 0.40 eV higher; O2, 0.44 eV higher; O5, 0.52 eV higher; O8, 0.52 eV higher; O4, 0.61 eV higher; O14, 0.66 eV higher; O10, 0.70 eV higher; O3, 0.76 eV higher; O6, 0.76 eV higher; and 1 more."]}, "run_times": {"this_property": ["Choice of a supercell: 1 s on 16 vCPUs (AMD EPYC).", "The learned potential PET-OMat, relaxations of a supercell with a vacancy (159 atoms, 14 defect positions): 12 min on 16 vCPUs (AMD EPYC).", "r²SCAN relaxation in a fixed cell, 28 runs (4 k-points): from 54 s (159 atoms, 6 steps) to 1.9 min (159 atoms, 8 steps) on 16 vCPUs (AMD EPYC), summing to 40 min.", "r²SCAN single point, 71 runs: from 25 s (80 atoms, 16 k-points) to 88 s (159 atoms, 4 k-points, spin-polarised) on 16 vCPUs (AMD EPYC), summing to 76 min.", "Together these used 34 vCPU-hours.", "Its runs, timed or not, include those on the perfect crystal, but not any shared ones behind its element's energy."]}}